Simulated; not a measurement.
{"formula": "Mg3CdTe4", "space_group": "P-4m2", "property": "point defect", "of": {"defect": "Li on Cd's site"}, "method": {"name": "HSE06 supercell at one k-point, with the atoms held where r²SCAN+rVV10 left them after a search in PBEsol, and corrected for its size", "program": "VASP 6.6.1, with our DFT code for the band gap and the permittivities, and pydefect 0.10.1 for the correction", "known_error": "Only two deep acceptors' levels were checked, which were 0.06 and 0.13 eV deeper than measured; it binds localised holes less deeply than our study in r²SCAN, by up to 2 eV in the widest gaps."}, "notes": ["Charges from +1 to −1 were calculated, in a supercell of 48 atoms whose images lie 10.2 Å apart. There, at one mean-value k-point, away from Γ, VASP relaxed nine defect structures with PBEsol, and then, with r²SCAN+rVV10, the best at each charge that the defect held. A relaxation stops, often at its first step in the second functional, once it is predicted to gain under 4 meV more in the first or 8 meV in the second, and that gain is counted. One that runs out of steps may have up to 50 meV left. The size correction (after Kumagai and Oba) uses a static permittivity of 7.8 to 7.9 by axis.", "This Li has no valence electron left to give once the defect's charge is −1, so at +1 the further holes are on the host's atoms, some of which may have formed a new bond. Only the nearest neighbours are listed, so longer bonds may be left out.", "The remaining notes are on the crystal's structure and ground state.", "The gap in r²SCAN+rVV10 is typically 20 to 30% too narrow, by our tests.", "With spin–orbit coupling a gap in r²SCAN+rVV10 is usually too narrow, so it needn't be nearer the real one than the gap without."], "caution": "Some of these results are doubtful; see the notes after them.", "values": {"host_band_gap_eV": 2.77, "stable_charges": null, "transition_levels": [{"charges": "+1/-1", "above_valence_band_eV": null, "below_conduction_band_eV": null}]}, "structure": {"cell": {"a": 4.571, "c": 12.894}, "sites": [["Mg", "1a", 0, 0, 0], ["Mg", "2f", 0.5, 0.5, 0.2484], ["Cd", "1d", 0, 0, 0.5], ["Te", "2g", 0, 0.5, 0.1243], ["Te", "2g", 0, 0.5, 0.6285]], "relaxed_in": "r²SCAN+rVV10", "starting_structure": "a calculated one, made by putting other elements into a structure from the Materials Project or the Crystallography Open Database and relaxing it with the learned potential PET-OMat"}, "ground_state": {"method": "r²SCAN+rVV10", "program": "our DFT code", "energy_above_hull_meV_per_atom": 2, "magnetic_order": "none"}, "notes_on_the_results": {"notes": ["VASP then ran HSE06 on four of the defect's structures and on the perfect cell, with the atoms held. Those are the states that were stable in r²SCAN or might become so, and the hybrid hasn't tested any other charge. The valence-band top is the perfect cell's highest level, moved by r²SCAN's step from its k-point to the true top, and the gap of 2.8 eV is HSE06's by our DFT code. These values leave out spin–orbit coupling, which narrows the ground state's gap by 0.25 eV.", "As the Fermi level rises through the gap, the defect's charge seems to go from +1 to −1. (+1/−1) isn't settled: at a charge of 0, the study in r²SCAN, with self-interaction taken out, traps its hole, and the hybrid binds it less than that study does, and by under 0.6 eV if at all, on a structure from that study. Whatever that state's energy, the charges +1 and −1 cross 0.38 eV above the valence-band top and 2.39 eV below the conduction-band bottom, so the acceptor level is at least that deep. The charge of +1 may not be stable at all, since the state at a charge of 0 may lie lower.", "Counting from the valence-band top, the study from r²SCAN+rVV10's energies, in the same gap, has (0/−1) at 0.62 eV. That study's energy at a charge of 0 isn't plain r²SCAN's, whose self-interaction tends to spread a carrier. The trapped hole's energy is taken from its orbital, as calculated in the same structure without that carrier.", "At a charge of −1, it has 4 Te at 2.75 Å, where Cd had 4 Te at 2.82 Å. At a charge of +1, it has 4 Te at 2.60 to 2.82 Å, where Cd had 4 Te at 2.82 Å, and lies 0.6 Å off the site, and 2 Te atoms have moved 0.9 Å off their sites.", "With self-interaction taken out, the study in r²SCAN traps a hole 0.62 eV from the valence-band top, at a charge of 0. Methods can differ by half an eV or more on such a carrier, even on one structure.", "These further numbers aren't settled. A state at a charge of 0 isn't counted, since a carrier is bound less than in r²SCAN with its self-interaction taken out. If it is counted, then by HSE06's own states, at +1, 0 and −1, the metastable (0/−1) lies 0.30 eV above the valence-band top. The energy of so spread a hole depends on the cell. At its one k-point, the perfect crystal's highest filled level lies 0.11 eV below the valence-band top, and the hole gains up to 0.08 eV by exchange with itself.", "No starting structure put a second hole into the first one's distortion, so a state with two may lie lower than any here, which would deepen its level or add one.", "HSE06 often makes so wide a gap too narrow, by a few tenths of an eV or, in the widest, by over 2 eV, so levels may lie further from one edge or both than is given, and one just inside the true gap may be missed."]}, "run_times": {"this_property": ["Our DFT code, r²SCAN single point, 2 runs (8 atoms): 7 s (32 k-points) and 13 s (128 k-points) on 4 vCPUs (Intel Xeon).", "Our DFT code, r²SCAN single point with band energies, 3 runs (8 atoms): from 9 s (32 k-points, bands at 3 k-points) to 15 s (147 k-points, bands at 4 k-points) on 4 vCPUs, summing to 38 s.", "Our DFT code, HSE06 single point with band energies (8 atoms, 36 k-points, bands at 2 k-points): 54 s on 16 vCPUs (AMD EPYC).", "Our DFT code, r²SCAN DFPT Γ-point phonons, permittivity and Born charges with their ground state (8 atoms, 72 k-points, further k-points of its own for the field's response): 49 s on 16 vCPUs (AMD EPYC).", "pydefect, finite-size charge corrections, 17 runs: 2 to 3 s each on 4 vCPUs, summing to 35 s.", "Its runs, timed or not, include those on the perfect crystal, and the semilocal search for the defect's structures."]}}